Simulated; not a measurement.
{"material": "ZrO2 with Ca on 3.12% of the cation sites and compensating vacancies on 1.56% of the O sites, as a (111) film at 0% biaxial strain", "series": ["Fluorite oxides with 1 Ca on cation sites and 1 anion vacancy, in a cell of 32 formula units, as a (111) film at 0% strain: the host changes", "ZrO2 with 1 X on cation sites and 1 anion vacancy, in a cell of 32 formula units, as a (111) film at 0% strain: the element X changes", "ZrO2 with n Ca on cation sites and n anion vacancies, in a cell of 32 formula units, as a (111) film at 0% strain: the number n changes", "ZrO2 with 1 Ca on cation sites and 1 anion vacancy, in a cell of 32 formula units, as a (111) film: the strain changes"], "method": "Plane-wave PAW DFT in our DFT code, with static nuclei, in a neutral periodic cell of 32 formula units, Zr31CaO63. Structures were searched with the learned potential PET-MAD, which also proposed the steps, and relaxed on r²SCAN+rVV10's forces at the k-point (¼, ¼, ¼). Values in r²SCAN, PBEsol and LDA are each relaxed again in that functional, on its own lattice, and HSE06's are single points on the r²SCAN+rVV10 structures. Energies, gaps and charges are taken on four k-points that include Γ, after a search for lower electronic states, which also tries spin in the main method, and in the others if the gap is narrow. A gap is between the last filled and the first empty level there, a defect's included. The smooth cutoff is centred at 570 eV, or 510 eV in HSE06. The film is a bulk cell with no surfaces, whose plane is held at this strain from the same composition's stress-free polar phase (positive is tensile). It can stretch and shear out of that plane. The polar phase's long axis is a, its polar and spacer layers alternate along b, and its polar axis is c. Space groups are those of the pure oxides. The starting state was tested for a plateau by relaxing its atoms further, towards 0.001 eV/Å, and then its cell if they moved, and any fall of over 0.5 meV per formula unit was kept. The reversed states and any minimum on a route weren't tested so. The cations are in one fixed quasi-random arrangement. Coordinations are Hoppe's effective ones, with their weighted bond lengths. The dopants' and vacancies' sites aren't searched again in the reversed state, so it can differ in energy. Uniform reversal is a climbing elastic band on which the rows of anions along c are held in step, as is the ions' net shift along a and b. The atoms are otherwise free. A barrier is its top over the starting state. That top wasn't tested for a second unstable direction, so a lower way may lie beside it. The polarisation is half the charge that a reversal moves along c, by Berry phases. Those phases, and the images' and the reversed state's energies, are at (¼, ¼, ¼). The steepest slope is the field along c at which the band's own path would run downhill throughout. Nothing is relaxed in a field, so it only estimates the intrinsic coercive field. Real films switch by nuclei and moving walls, at lower fields. The free path holds no atoms, and its barrier depends on the cell's size. It was searched with PET-MAD, on which its way between the saddles rests. The other methods have only the saddle that is highest in the main one.", "known_errors": ["The checks against measurements give mean differences, for r²SCAN+rVV10 unless another method is named. Our marks were set beforehand. A value's is in brackets, and changes between compositions or stresses have to be within 50% of their size, with 80% going the right way.", "The polarisation by the tetragonal route, against spontaneous ones inferred from Y-doped HfO2 films: 12% off on 3 values (mark 20%). This met our marks.", "That polarisation, against √3 times the remanent one of (111) HfO2 films with Ce, Y or Zr: 2.1 times as large on 5 values (mark 20%); the changes are 46% off; 2 of 2 go the right way. This missed our marks. A remanent value counts only the part of a film that is polar and switches.", "The steepest slope of a uniform reversal's energy against its polarisation, on the route where it's least, against the coercive fields along c of (111) HfO2 films with Ce, Y or Zr: 7.7 times as large on 5 values (mark 50%). This missed our marks. Films switch by nuclei and moving walls.", "Barriers have no measured values. Other dopants weren't checked, nor the effects of vacancies or strain.", "VASP's r²SCAN+rVV10 differs by 4% on 22 barriers (of 74 meV per formula unit on average).", "In undoped crystals, on 24 barriers (of 106 meV per formula unit on average), the differences from the RPA are 5% for r²SCAN+rVV10, 7% for r²SCAN, 5% for PBEsol, 9% for LDA and 12% for HSE06.", "The free path is searched twice, the second time harder, and the lower sound one is kept. ", "Our DFT code warns that the Berry phases' mesh is coarse, but 2×2×4 k-points changed 15 polarisations by 0.3% at most.", "Another quasi-random arrangement of the dopants changed 48 uniform barriers by 11% on average, and 37 meV per formula unit at most."], "starting_state": {"r²SCAN+rVV10": {"a_b_c_A": [5.273, 5.067, 5.102], "volume_per_cation_site_A3": 34.08, "by_element": {"Ca": {"coordination": 6.0, "bond_A": 2.302, "bader_charge_e": 1.58}, "Zr": {"coordination": 6.7, "bond_A": 2.143, "bader_charge_e": 2.69}, "O": {"coordination": 3.4, "bond_A": 2.145, "bader_charge_e": -1.35}}, "mean_anion_shifts_from_fluorite_A": {"tetragonal_along_a": 0.347, "polar_along_c": 0.275, "antipolar_along_c": 0.269}, "mean_stress_in_the_plane_GPa": 0.1}, "gap_eV": {"r²SCAN+rVV10": 3.89, "HSE06": 5.02}}, "uniform_reversal": {"by the tetragonal structure": {"motion": "The threefold oxygens go back through their fluorite sites, and the same layers end polar.", "barrier_meV_per_formula_unit": {"r²SCAN+rVV10": 32.5, "r²SCAN": 31.8, "PBEsol": 31.8, "HSE06": 30.9}, "polarisation_uC_per_cm2": {"r²SCAN+rVV10": 48.5, "r²SCAN": 46.8, "PBEsol": 49.4, "LDA": 50.9}, "steepest_slope_as_a_field_there_and_back_MV_per_cm": {"r²SCAN+rVV10": [8.0, 6.0], "r²SCAN": [8.1, 6.0], "PBEsol": [7.9, 6.2], "LDA": [7.2, 6.9]}, "reversed_state's_energy_meV_per_formula_unit": {"r²SCAN+rVV10": 14.3, "r²SCAN": 13.5, "PBEsol": 12.9, "LDA": 13.3}, "r²SCAN+rVV10": {"tetragonal_minimum": "yes", "polarisation_normal_to_the_film_uC_per_cm2": 28.3, "anions'_mean_travel_against_the_cations_A": 0.531, "effective_charge_of_an_anion_over_that_travel_e": -1.98, "images": {"charge_switched_uC_per_cm2": [0.0, 6.4, 12.9, 19.6, 26.0, 36.6, 47.3, 58.6, 67.7, 74.9, 83.8, 90.6, 97.0], "energy_meV_per_formula_unit": [0.0, 5.2, 16.0, 25.0, 27.8, 21.3, 14.8, 20.8, 29.4, 32.4, 27.2, 18.6, 14.3], "largest_force_left_eV_per_A": 0.03}}, "top": {"r²SCAN+rVV10": {"a_b_c_A": [5.246, 5.082, 5.103], "angles_deg": [89.8, 90.3, 90.1], "volume_per_cation_site_A3": 34.01, "by_element": {"Ca": {"coordination": 6.4, "bond_A": 2.301, "bader_charge_e": 1.58}, "Zr": {"coordination": 6.4, "bond_A": 2.136, "bader_charge_e": 2.69}, "O": {"coordination": 3.3, "bond_A": 2.14, "bader_charge_e": -1.35}}, "mean_anion_shifts_from_fluorite_A": {"tetragonal_along_a": 0.296, "polar_along_c": -0.128, "antipolar_along_c": -0.105}, "mean_stress_in_the_plane_GPa": -0.9}, "gap_eV": {"r²SCAN+rVV10": 4.23, "HSE06": 5.35}}}, "with the layers changing roles": {"motion": "The spacer layers turn polar as the polar ones turn into spacers. Halfway is the Pbcn structure, or the tetragonal one where the antipolar shift vanishes.", "barrier_meV_per_formula_unit": {"r²SCAN+rVV10": 41.8, "r²SCAN": 40.4, "PBEsol": 41.5, "LDA": 39.9, "HSE06": 39.9}, "polarisation_uC_per_cm2": {"r²SCAN+rVV10": 49.2, "r²SCAN": 47.2, "PBEsol": 49.8, "LDA": 51.6}, "steepest_slope_as_a_field_there_and_back_MV_per_cm": {"r²SCAN+rVV10": [8.3, 7.4], "r²SCAN": [7.9, 7.2], "PBEsol": [8.2, 7.2], "LDA": [9.4, 6.8]}, "reversed_state's_energy_meV_per_formula_unit": {"r²SCAN+rVV10": 18.6, "r²SCAN": 17.8, "PBEsol": 18.8, "LDA": 20.6}, "antipolar_shift_near_halfway_A": {"r²SCAN+rVV10": 0.01, "r²SCAN": 0.01, "PBEsol": 0.01, "LDA": 0.01}, "r²SCAN+rVV10": {"polarisation_normal_to_the_film_uC_per_cm2": 28.7, "anions'_mean_travel_against_the_cations_A": 0.539, "effective_charge_of_an_anion_over_that_travel_e": -1.97, "images": {"charge_switched_uC_per_cm2": [0.0, 7.8, 15.5, 23.4, 31.6, 39.1, 45.5, 56.3, 66.2, 75.5, 82.6, 90.3, 98.4], "energy_meV_per_formula_unit": [0.0, 7.3, 20.5, 28.9, 28.3, 22.5, 18.3, 22.1, 34.8, 41.7, 37.3, 25.7, 18.6], "largest_force_left_eV_per_A": 0.03}}, "top": {"r²SCAN+rVV10": {"a_b_c_A": [5.254, 5.086, 5.102], "angles_deg": [89.8, 90.2, 90.0], "volume_per_cation_site_A3": 34.08, "by_element": {"Ca": {"coordination": 6.4, "bond_A": 2.312, "bader_charge_e": 1.58}, "Zr": {"coordination": 6.3, "bond_A": 2.133, "bader_charge_e": 2.69}, "O": {"coordination": 3.2, "bond_A": 2.137, "bader_charge_e": -1.35}}, "mean_anion_shifts_from_fluorite_A": {"tetragonal_along_a": 0.302, "polar_along_c": -0.13, "antipolar_along_c": 0.119}, "mean_stress_in_the_plane_GPa": -0.8}, "gap_eV": {"r²SCAN+rVV10": 4.17, "HSE06": 5.28}}}, "across the cation planes": {"motion": "The threefold oxygens go on through a plane of cations, by the Pbcm structure. That moves charge the opposite way to the other two routes.", "barrier_meV_per_formula_unit": {"r²SCAN+rVV10": 133.4, "r²SCAN": 144.0, "PBEsol": 136.7, "LDA": 136.6, "HSE06": 163.2}, "polarisation_uC_per_cm2": {"r²SCAN+rVV10": 65.3, "r²SCAN": 66.6, "PBEsol": 65.2, "LDA": 65.4}, "steepest_slope_as_a_field_there_and_back_MV_per_cm": {"r²SCAN+rVV10": [15.6, 14.5], "r²SCAN": [16.3, 15.3], "PBEsol": [16.2, 15.0], "LDA": [17.3, 15.4]}, "reversed_state's_energy_meV_per_formula_unit": {"r²SCAN+rVV10": -0.1, "r²SCAN": 0.0, "PBEsol": -0.1, "LDA": -0.1}, "r²SCAN+rVV10": {"polarisation_normal_to_the_film_uC_per_cm2": 38.1, "anions'_mean_travel_against_the_cations_A": 0.705, "effective_charge_of_an_anion_over_that_travel_e": -2.0, "images": {"charge_switched_uC_per_cm2": [0.0, 7.8, 17.6, 30.6, 46.6, 64.3, 82.5, 99.0, 112.6, 123.0, 130.7], "energy_meV_per_formula_unit": [0.0, 7.2, 32.1, 74.8, 116.2, 133.0, 115.5, 74.6, 32.8, 7.2, -0.1], "largest_force_left_eV_per_A": 0.08}}, "top": {"r²SCAN+rVV10": {"a_b_c_A": [5.306, 5.016, 5.032], "angles_deg": [91.4, 90.4, 90.2], "volume_per_cation_site_A3": 33.47, "by_element": {"Ca": {"coordination": 5.2, "bond_A": 2.281, "bader_charge_e": 1.58}, "Zr": {"coordination": 6.0, "bond_A": 2.126, "bader_charge_e": 2.67}, "O": {"coordination": 3.1, "bond_A": 2.116, "bader_charge_e": -1.34}}, "mean_anion_shifts_from_fluorite_A": {"tetragonal_along_a": 0.355, "polar_along_c": 0.613, "antipolar_along_c": 0.612}}, "gap_eV": {"r²SCAN+rVV10": 3.75, "HSE06": 4.82}}}}, "easiest_uniform_route": {"r²SCAN+rVV10": "by the tetragonal structure", "r²SCAN": "by the tetragonal structure", "PBEsol": "by the tetragonal structure", "HSE06": "by the tetragonal structure"}, "lowest_free_path_found": {"search": "PET-MAD relaxed 14 paths, towards 3 reversed states. The one that was kept, by its r²SCAN+rVV10 top, began as the route by the tetragonal structure, taken as a moving front. It has 3 high summits in PET-MAD, of which r²SCAN+rVV10 refined 1.", "barrier_meV_per_formula_unit": {"r²SCAN+rVV10": 27.2, "r²SCAN": 27.7, "PBEsol": 26.8, "LDA": 21.1, "HSE06": 27.2}, "r²SCAN+rVV10": {"barrier_eV_per_cell": 0.87, "barrier_over_the_lowest_uniform_one": 0.84, "rows_of_oxygen_at_the_top": {"under a fifth of the way": 0, "on their way": 7, "over four fifths of the way": 1}}, "top": {"r²SCAN+rVV10": {"a_b_c_A": [5.24, 5.083, 5.1], "angles_deg": [89.8, 90.4, 90.2], "volume_per_cation_site_A3": 33.96, "by_element": {"Ca": {"coordination": 6.6, "bond_A": 2.322, "bader_charge_e": 1.58}, "Zr": {"coordination": 6.4, "bond_A": 2.139, "bader_charge_e": 2.69}, "O": {"coordination": 3.3, "bond_A": 2.143, "bader_charge_e": -1.35}}, "mean_anion_shifts_from_fluorite_A": {"tetragonal_along_a": 0.288, "polar_along_c": -0.108, "antipolar_along_c": -0.085}, "mean_stress_in_the_plane_GPa": -0.6}, "gap_eV": {"r²SCAN+rVV10": 4.32, "HSE06": 5.45}}}, "changes": {"from": "ZrO2 with Ca on 3.12% of the cation sites and compensating vacancies on 1.56% of the O sites, stress-free", "the barrier to uniform reversal by the tetragonal structure, in meV per formula unit": {"r²SCAN": 0.8, "PBEsol": 1.0, "HSE06": 0.6, "methods_agree_on_the_sign": "too close to tell"}, "the barrier to uniform reversal with the layers changing roles, in meV per formula unit": {"r²SCAN+rVV10": 1.4, "r²SCAN": 1.2, "PBEsol": 1.4, "LDA": 1.5, "HSE06": 0.9, "methods_agree_on_the_sign": "too close to tell"}, "the barrier to uniform reversal across the cation planes, in meV per formula unit": {"r²SCAN+rVV10": 2.0, "r²SCAN": 0.9, "PBEsol": 0.9, "LDA": 3.3, "HSE06": -0.1, "methods_agree_on_the_sign": "too close to tell"}, "the barrier on the lowest free path found, in meV per formula unit": {"r²SCAN+rVV10": 1.2, "r²SCAN": 1.0, "PBEsol": 1.2, "LDA": 1.2, "HSE06": 0.5, "methods_agree_on_the_sign": "too close to tell"}, "the polarisation that reverses by the tetragonal structure, in μC/cm²": {"r²SCAN+rVV10": 0.1, "r²SCAN": 0.1, "PBEsol": 0.1, "LDA": 0.1, "methods_agree_on_the_sign": "too close to tell"}, "the polarisation that reverses across the cation planes, in μC/cm²": {"r²SCAN+rVV10": -0.1, "r²SCAN": 0.0, "PBEsol": 0.0, "LDA": 0.0, "methods_agree_on_the_sign": "too close to tell"}}, "r²SCAN+rVV10_structure_at_the_top_by_the_tetragonal_structure": {"cell_A": [[10.492, 0.035, 0.001], [-0.054, 10.165, 0.001], [-0.054, 0.035, 10.206]], "fractional_positions": {"Ca": "0.9972 0.0053 0.0264", "Zr": "0.9938 0.0050 0.5286; 0.0066 0.2398 0.2731; 0.0092 0.2452 0.7780; 0.9930 0.5059 0.0276; 0.9950 0.4947 0.5167; 0.0073 0.7500 0.2761; 0.0201 0.7322 0.7603; 0.2542 0.0016 0.2720; 0.2594 0.0101 0.7821; 0.2399 0.2470 0.0271; 0.2410 0.2477 0.5278; 0.2555 0.5055 0.2788; 0.2655 0.5086 0.7828; 0.2360 0.7484 0.0298; 0.2476 0.7535 0.5254; 0.4915 0.0071 0.0288; 0.4877 0.0097 0.5273; 0.5035 0.2473 0.2762; 0.5097 0.2544 0.7774; 0.4893 0.5095 0.0335; 0.4906 0.5065 0.5269; 0.5084 0.7467 0.2821; 0.5175 0.7495 0.7794; 0.7565 0.0026 0.2719; 0.7442 0.0134 0.7640; 0.7423 0.2403 0.0259; 0.7446 0.2513 0.5196; 0.7573 0.5011 0.2748; 0.7630 0.5066 0.7759; 0.7398 0.7419 0.0348; 0.7519 0.7501 0.5261", "O": "0.1456 0.1235 0.1545; 0.1022 0.1160 0.3994; 0.1444 0.1116 0.6456; 0.1167 0.1264 0.8925; 0.0808 0.3586 0.1261; 0.1575 0.3653 0.3819; 0.0831 0.3536 0.6250; 0.1690 0.3656 0.8773; 0.1417 0.6107 0.1463; 0.1047 0.6185 0.3978; 0.1507 0.6174 0.6501; 0.1129 0.6161 0.8983; 0.1002 0.8549 0.1402; 0.1630 0.8630 0.3803; 0.0910 0.8553 0.6200; 0.1473 0.8652 0.8758; 0.3924 0.1372 0.1486; 0.3508 0.1337 0.3985; 0.3931 0.1415 0.6496; 0.3597 0.1408 0.9007; 0.3330 0.3965 0.1256; 0.4104 0.3911 0.3775; 0.3329 0.3971 0.6259; 0.4215 0.4010 0.8754; 0.3898 0.6404 0.1521; 0.3549 0.6339 0.3998; 0.4032 0.6417 0.6499; 0.3612 0.6434 0.9011; 0.3381 0.8969 0.1207; 0.4114 0.8888 0.3807; 0.3373 0.8977 0.6276; 0.4191 0.8974 0.8720; 0.6393 0.1109 0.1445; 0.6015 0.1158 0.3941; 0.6399 0.1284 0.6424; 0.6038 0.1173 0.8943; 0.5828 0.3560 0.1241; 0.6586 0.3611 0.3759; 0.5871 0.3704 0.6298; 0.6733 0.3569 0.8719; 0.6378 0.6135 0.1554; 0.6061 0.6188 0.4050; 0.6537 0.6296 0.6548; 0.6112 0.6162 0.9040; 0.5855 0.8572 0.1284; 0.6638 0.8598 0.3804; 0.5966 0.8770 0.6356; 0.6825 0.8631 0.8819; 0.8806 0.1444 0.1558; 0.8525 0.1247 0.4033; 0.8921 0.1326 0.6478; 0.8539 0.1250 0.8925; 0.8290 0.3998 0.1143; 0.9063 0.3815 0.3743; 0.8340 0.3920 0.6229; 0.9210 0.3998 0.8693; 0.8924 0.6330 0.1506; 0.8530 0.6272 0.4000; 0.9029 0.6246 0.6429; 0.8649 0.6557 0.8941; 0.8387 0.8835 0.1302; 0.9082 0.8812 0.3895; 0.8524 0.8786 0.6568"}}, "run_times": ["tighter r²SCAN+rVV10 relaxations of the phases in our DFT code, 6 runs (95 atoms): 41 to 123 s each on 8 vCPUs (AMD EPYC, Intel Xeon).", "one route's r²SCAN+rVV10 relaxations and elastic bands in our DFT code, with starts and steps from PET-MAD, 3 runs (95 atoms): 570 to 882 s each on 8 vCPUs (AMD EPYC, Intel Xeon).", "a search for paths with PET-MAD, and its r²SCAN+rVV10 saddles in our DFT code, 2 runs (95 atoms): 932 to 1,177 s each on 16 vCPUs (AMD EPYC, Intel Xeon).", "r²SCAN+rVV10 single points in our DFT code, with a search for lower electronic states and Bader charges (95 atoms): 1,100 s on 8 vCPUs (AMD EPYC).", "the phases, bands and saddle relaxed again in r²SCAN, in our DFT code, with steps from PET-MAD, 2 runs (95 atoms): 121 to 1,749 s each on 8 vCPUs (AMD EPYC, Intel Xeon).", "tighter r²SCAN relaxations of the phases in our DFT code, 2 runs (95 atoms): 45 to 159 s each on 8 vCPUs (AMD EPYC, Intel Xeon).", "r²SCAN single points in our DFT code, with a search for lower electronic states (95 atoms): 452 s on 8 vCPUs (AMD EPYC).", "the phases, bands and saddle relaxed again in PBEsol, in our DFT code, with steps from PET-MAD, 2 runs (95 atoms): 46 to 992 s each on 8 vCPUs (AMD EPYC, Intel Xeon).", "tighter PBEsol relaxations of the phases in our DFT code, 2 runs (95 atoms): 42 to 119 s each on 8 vCPUs (AMD EPYC).", "PBEsol single points in our DFT code, with a search for lower electronic states (95 atoms): 104 s on 8 vCPUs (AMD EPYC).", "the phases, bands and saddle relaxed again in LDA, in our DFT code, with steps from PET-MAD, 2 runs (95 atoms): 107 to 945 s each on 8 vCPUs (AMD EPYC).", "tighter LDA relaxations of the phases in our DFT code, 2 runs (95 atoms): 60 to 136 s each on 8 vCPUs (AMD EPYC, Intel Xeon).", "LDA single points in our DFT code, with a search for lower electronic states (95 atoms): 109 s on 8 vCPUs (AMD EPYC).", "HSE06 single points in our DFT code, with a search for lower electronic states (95 atoms): 2,143 s on 16 vCPUs (Intel Xeon).", "HSE06 single points in our DFT code, with a search for lower electronic states (95 atoms): 60 s on one H100.", "r²SCAN+rVV10 single points in our DFT code, with a search for lower electronic states and Berry phases (95 atoms): 698 s on 16 vCPUs (AMD EPYC).", "r²SCAN single points in our DFT code, with a search for lower electronic states and Berry phases (95 atoms): 1,749 s on 8 vCPUs (Intel Xeon).", "PBEsol single points in our DFT code, with a search for lower electronic states and Berry phases (95 atoms): 344 s on 8 vCPUs (AMD EPYC).", "LDA single points in our DFT code, with a search for lower electronic states and Berry phases (95 atoms): 408 s on 8 vCPUs (Intel Xeon)."]}